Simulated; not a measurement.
{"formula": "PtTe2", "space_group": "Cmcm", "property": "relaxed structure and formation energy", "method": {"name": "r²SCAN+rVV10", "program": "our DFT code"}, "notes": ["A learned potential took the relaxation's first steps, and DFT finished it. No distortion of lower symmetry was looked for, except any that an order of spins or orbitals brings, so the crystal may be unstable against one.", "The values with spin–orbit coupling rest on a further run, with no atom moved. All the others leave it out. In our tests on six compounds, our DFT code and VASP differed by 0.01 eV per atom on average in the coupling's effect on the formation energy.", "The hull is built from a list of measured and predicted phases of these elements, in the same method. Most of those were relaxed by a learned potential and then loosely by DFT, which in a few left the potential's cell as it was.", "In our tests the cohesive energies of 22 transition metals missed by 0.4 eV per atom on average, and a compound carries its elements' errors in proportion.", "The states at the Fermi level are averaged over about 0.1 eV.", "A label such as Te1 counts that element's sites, in the structure's order.", "The formation energy is relative to fcc Pt and trigonal Te."], "structure": {"cell": {"a": 3.993, "b": 12.808, "c": 5.81}, "sites": [["Pt", "4c", 0, 0.1675, 0.25], ["Te", "4c", 0, 0.531, 0.25], ["Te", "4c", 0, 0.8049, 0.25]], "relaxed_in": "r²SCAN+rVV10", "before_relaxation": {"source": "a calculated one from the Alexandria database", "space_group": "Cmcm", "cell": {"a": 4.052, "b": 12.897, "c": 5.894}, "sites": [["Pt", "4c", 0, 0.1662, 0.25], ["Te", "4c", 0, 0.5298, 0.25], ["Te", "4c", 0, 0.8019, 0.25]]}}, "values": {"formation_energy_eV_per_atom": -0.358, "energy_above_hull_meV_per_atom": 69, "cohesive_energy_eV_per_atom": 4.07, "band_gap_eV": 0.0, "states_at_fermi_level_per_eV_per_atom": 0.33, "unenhanced_sommerfeld_coefficient_mJ_per_K2_per_mol_of_atoms": 0.77, "density_g_per_cm3": 10.07, "volume_Å3_per_atom": 24.76, "magnetic_order": "none", "formation_energy_with_spin_orbit_eV_per_atom": -0.329, "band_gap_with_spin_orbit_eV": 0.0, "states_at_fermi_level_with_spin_orbit_per_eV_per_atom": 0.34, "dimensions_of_bonding": 3, "is_polar": false, "nearest_neighbours_Å": {"Pt–Te": 2.65}, "neighbours": {"Pt": "6 Te (2 at 2.65, 2 at 2.66 and 2 at 2.93 Å) [PtTe₆ octahedron, uneven bonds, angles 83 to 98°]", "Te1": "2 Pt at 2.65 Å (98° apart) and 2 Te at 3.01 Å", "Te2": "4 Pt (2 at 2.66 and 2 at 2.93 Å)"}, "shortest_distances_of_other_pairs_Å": {"Pt–Pt": 3.99}, "lowest_mixture_of_other_formulas": [{"formula": "Pt2Te3", "space_group": "R-3m", "share_of_atoms": 0.714, "formation_energy_eV_per_atom": -0.415, "structure_is_from": "the Materials Project"}, {"formula": "PtTe5", "space_group": "P2/m", "share_of_atoms": 0.286, "formation_energy_eV_per_atom": -0.175, "structure_is_from": "Alexandria"}], "energy_above_that_mixture_meV_per_atom": -11}, "measured": ["Measured on PtTe2 (layered 1T, P-3m1): band gap 0.5 eV (monolayer, scanning tunneling spectroscopy).", "Measured on PtTe2 (CdI2 type, P-3m1): density 9.8 g/cm³ (single crystal, slightly Pt-deficient, trace S, hydrostatic weighing).", "Measured on PtTe2 (moncheite, P-3m1): density 10.16 g/cm³.", "Measured on PtTe2 (P-3m1): formation enthalpy -0.28 eV/atom (powder, 298.15 K, calorimetry).", "Measured on PtTe2 (P-3m1): formation enthalpy -14 kcal/mol (298 K).", "Measured on Te2Pt (P-3m1): volume 24.43 Å³/atom (diffraction)."], "notes_on_the_results": {"notes": ["Through its 6 Te, Pt shares edges with 6 Pt, and corners with 2 Pt (Pt–Te–Pt 166°).", "The crystal lies 69 meV per atom above another structure of this formula, a measured one (COD 1537197) in space group P-3m1. That structure has a formation energy of −0.427 eV per atom and 24.9 Å³ per atom, and is listed with 3 atoms in its primitive cell. On its own mesh of k-points, that structure's gap is zero in r²SCAN+rVV10.", "No lower state came from starting with parallel spins."], "on_the_method": {"known_error": "On compounds with a large volume per atom in our tests, it missed measured formation enthalpies by 0.06 eV per atom and volumes by 1.7% on average. Its competing phases and elements may have used any of our builds. Put on one zero, their energies agreed within 0.13 meV per atom in nine of ten, but about one magnetic run in fifty ended in another state."}}, "run_times": {"relaxation_and_ground_state": ["The learned potential PET-MAD, first guess at the structure, which DFT may not use (6 atoms): 14 s on 4 vCPUs (AMD EPYC).", "Our DFT code, r²SCAN+rVV10 single point, 5 runs (6 atoms): from 6 s (216 k-points, light settings) to 14 s (216 k-points, spin-polarised, light settings) on 4 vCPUs (AMD EPYC), summing to 57 s.", "Our DFT code, r²SCAN+rVV10 relaxation (6 atoms, 320 k-points, 7 steps): 13 s on 16 vCPUs (AMD EPYC).", "Our DFT code, r²SCAN+rVV10 single point with band energies (6 atoms, 320 k-points, bands at 256 k-points): 8 s on 16 vCPUs (AMD EPYC).", "Our DFT code, r²SCAN+rVV10 single point with density of states (6 atoms, 144 k-points, 1,152-point k-mesh for the density of states): 6 s on 16 vCPUs (AMD EPYC).", "Our DFT code, r²SCAN+rVV10+SOC single point with density of states (6 atoms, 144 k-points, 1,152-point k-mesh for the density of states): 19 s on 16 vCPUs (Intel Xeon).", "Together these used 17 vCPU-minutes."]}}